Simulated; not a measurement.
{"formula": "Hg2CdO2(SO4)", "space_group": "P-1", "property": "band gap under pressure", "method": {"name": "r²SCAN, from cells of slightly less and more volume with the shape and atoms relaxed, at 0 K", "program": "dft", "known_error": "In our tests of r²SCAN on nine mostly stiff crystals without moments, the gap's dE/d ln V was on average 1.0 eV from the measured one and its dE/dP 7 meV per GPa, though a soft crystal's error per GPa can be many times that."}, "notes": ["The slopes leave out spin–orbit coupling, which can change them.", "The remaining notes are on the crystal's structure and ground state.", "The gap of an oxide of Zn, Cd, In or tetravalent Sn in r²SCAN is often half the real one."], "caution": "Some of these results are doubtful; see the notes after them.", "structure": {"cell": {"a": 6.803, "b": 7.216, "c": 7.41, "alpha": 73.37, "beta": 66.46, "gamma": 63.3}, "sites": [["Hg", "2i", 0.1577, 0.3605, 0.2851], ["Hg", "2i", 0.3401, 0.6358, 0.7162], ["Cd", "2i", 0.3313, 0.1297, 0.7226], ["S", "2i", 0.2066, 0.8661, 0.195], ["O", "2i", 0.0352, 0.104, 0.6753], ["O", "2i", 0.1478, 0.4703, 0.7644], ["O", "2i", 0.2069, 0.0645, 0.0617], ["O", "2i", 0.3059, 0.691, 0.0806], ["O", "2i", 0.3439, 0.8203, 0.3274], ["O", "2i", 0.4508, 0.2015, 0.3636]], "relaxed_in": "r²SCAN", "starting_structure": "a measured one from the Crystallography Open Database"}, "values": {"gap_slope_with_pressure_meV_per_GPa": -9.9, "gap_slope_with_log_volume_eV": 0.56, "least_direct_gap_slope_with_log_volume_eV": -0.82, "hydrostatic_bulk_modulus_GPa": 56.1}, "ground_state": {"method": "r²SCAN", "program": "dft", "energy_above_hull_meV_per_atom": 0, "band_gap_eV": 1.92, "band_gap_with_spin_orbit_eV": 1.93, "magnetic_order": "none"}, "notes_on_the_results": {"notes": ["With 2% less and more volume (steps of 0.02 in ln V), and the shape and atoms relaxed, the pressure changes by +1.20 and −1.05 GPa, which is a bulk modulus of 56.1 GPa. Each 1% of volume changes a by 0.05%, b by 0.17% and c by 0.49%, and the angles too.", "The r²SCAN gap changes by −12 meV when squeezed and by +11 meV when stretched, so dE/d ln V is 0.56 eV and dE/dP is −9.9 meV per GPa.", "The least direct gap changes by +17 meV when squeezed and by −16 meV when stretched, so its dE/d ln V is −0.82 eV and its dE/dP is 14.7 meV per GPa.", "A slope of under 1 eV in the volume is within the method's error, so even its sign is unsure."]}, "run_times": {"this_property": ["r²SCAN relaxation in a fixed cell, 11 runs (20 atoms, 150 k-points): from 11 s (1 step) to 64 s (4 steps) on 16 vCPUs, summing to 8.3 min.", "r²SCAN single point with band energies, 3 runs (20 atoms, 36 k-points, bands at 69 k-points): 11 to 25 s each on 16 vCPUs (Intel Xeon), summing to 53 s.", "Together these used 2.4 vCPU-hours."]}}